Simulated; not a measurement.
{"formula": "AgSeO3", "space_group": "P-1", "property": "magnetic ground state among collinear orders", "method": {"name": "r²SCAN+rVV10", "program": "dft", "known_error": "On insulators without a U in our tests, it told rightly whether a magnet has a net moment or is an antiferromagnet in 124 of 135, missed measured ordered moments by 0.4 μB on average, and gave an order to 9 of 22 that really have none. Its competing phases and elements may have used any of our builds. Put on one zero, their energies agreed within 0.13 meV per atom in nine of ten, but about one magnetic run in fifty ended in another state."}, "notes": ["The moments are spins alone, and a site's is that within a sphere whose radius is about 0.4 of its atom's shortest bond.", "A label such as O2 counts that element's sites, in the structure's order.", "Without a U, the gap in r²SCAN+rVV10 of a compound with moments on an open d shell can be several times too narrow."], "caution": "Some of these results are doubtful; see the notes after them.", "values": {"magnetic_order": "antiferromagnetic", "kind_of_order_is_decided_in_this_method": true, "net_moment_μB_per_formula_unit": 0.0, "site_moments_μB": {"Ag": [0.36, -0.36], "O2": [0.11, -0.11], "O3": [0.11, -0.11]}, "list_of_orders": [{"order": "spins opposed in none of the Ag–Ag pairs at 3.30 Å, none at 3.38 Å, all at 3.58 Å, all at 4.71 Å and none at 5.34 Å", "energy_meV_per_magnetic_atom": -30}, {"order": "the ground state's order (spins opposed in all of the Ag–Ag pairs at 3.30 Å, all at 3.38 Å, all at 3.58 Å, none at 4.71 Å and all at 5.34 Å)", "energy_meV_per_magnetic_atom": -28}, {"order": "spins opposed in all of the Ag–Ag pairs at 3.30 Å, none at 3.38 Å, none at 3.58 Å, all at 4.71 Å and all at 5.34 Å", "energy_meV_per_magnetic_atom": -28}, {"order": "spins opposed in none of the Ag–Ag pairs at 3.30 Å, all at 3.38 Å, none at 3.58 Å, none at 4.71 Å and none at 5.34 Å", "energy_meV_per_magnetic_atom": -27}, {"order": "parallel spins", "energy_meV_per_magnetic_atom": 0}]}, "structure": {"cell": {"a": 4.783, "b": 5.612, "c": 7.107, "alpha": 104.16, "beta": 95.91, "gamma": 116.21}, "sites": [["Ag", "2i", 0.1167, 0.254, 0.3923], ["Se", "2i", 0.2295, 0.7257, 0.2367], ["O", "2i", 0.0684, 0.1954, 0.7019], ["O", "2i", -0.0187, 0.6322, 0.8702], ["O", "2i", 0.3528, 0.7018, 0.4691]], "relaxed_in": "r²SCAN+rVV10", "starting_structure": "a calculated one from the Alexandria database"}, "ground_state": {"method": "r²SCAN+rVV10", "program": "dft", "energy_above_hull_meV_per_atom": 105}, "notes_on_the_results": {"notes": ["By their coarse meshes of k-points, the list's energies can be several meV off.", "The crystal's relaxation moved far from the starting structure.", "Another structure of this formula, one built by analogy in space group Pnma, lies 85 meV per atom below the crystal.", "Spins are opposed in all of the Ag–Ag pairs at 3.35 Å and in all at 3.38 Å. The spins form alternating (010) layers, 2.4 Å apart.", "This is the lowest state found from 17 collinear starts. The list's distances and energies, per Ag, are from rougher runs with fewer k-points, on the structure relaxed from parallel spins. With the two compared states relaxed and with the full k-points, this state lies 39 meV per Ag below parallel spins. The order that is lowest in the list has no final run to set against this one, so the pattern of the opposed spins is in doubt. The list leaves out further states, from −22 up. In the list, the state at 0 is a metal."]}}